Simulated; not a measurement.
{"material": "amorphous Si₆₁Ge₂₆Ba₁₃ oxide", "family": "silicate glasses and oxynitrides", "design": {"base": "Si", "second": "Ba", "second_percent": 13, "third": "Ge", "third_percent": 26, "fourth": null, "fourth_percent": 0, "nitrogen": 0}, "nominal_atomic_percent": {"Ba": 4.53, "Ge": 9.06, "O": 65.16, "Si": 21.25}, "method": "One cell of this glass, which learned potentials quenched from the melt and DFT then relaxed. One cell's values scatter about the glass's. Springs kept the hot anions from pairing. So fast a quench leaves more disorder than a real glass has, and the composition may really crystallise or unmix. VASP then calculated the cells in r²SCAN+rVV10 at one k-point, without spin. A cell counts as relaxed if no force is over 0.15 eV/Å. A learned potential proposes how the ions follow a strain or a field, and directions in which it slides are pinned. That can leave one cell's modulus a fifth too high. The moduli are Voigt's averages, an upper bound. Neighbours are counted within 1.32 times the cation's usual distance to its three nearest anions, and their means are over the cations. The mean bond length averages each kind of bond's median. The formation energy is from the elements' crystals and molecules, whose runs had their own cutoff and k-meshes, with no correction. The electrons' responses are plain r²SCAN's. The spectrum is of independent electrons on a finer mesh, with the empty bands raised by HSE06's shift. Tauc's line is fitted where α is 30,000 to 200,000 per cm, and no gap is given where it ends well below the cells' lowest transitions. The index is at 633 nm, from ε∞ in a finite field, with that spectrum's dispersion.", "check_against_measurements": {"summary": "Against measurements on dense films and bulk glasses of oxides and oxynitrides, this method's mean error, and its root-mean-square error in a change, were: density 1% low and 5% (45 cases); Young's modulus 18% low and 21% (29 cases); index 1% high and 3% (34 cases); dielectric constant κ 3% low and 37% (76 cases); Tauc gap 13% low and 23% (31 cases, and 1 with no value). Over amorphous materials of all sorts, they were 1% high and 2% for 50 bond lengths, and 1% high and 13% for 53 coordination numbers. No formation energy or thermal conductivity was compared.", "properties": {"density": {"bar": "met", "least_change_taken_as_resolved": "12%"}, "Young's modulus": {"bar": "missed, with an error in a change of 21% (23% among films), against a bar of 11% and 64% for predicting no change", "least_change_taken_as_resolved": "26%"}, "refractive index": {"bar": "missed, with an error in a change of 4.1% among films, against a bar of 3.5% and 19% for predicting no change", "least_change_taken_as_resolved": "7%"}, "dielectric constant κ": {"bar": "missed, with an error in a change of 37% (45% among films), against a bar of 15% and 90% for predicting no change", "least_change_taken_as_resolved": "45%"}, "Tauc gap": {"bar": "missed, with an error in a change of 23%, against a bar of 9% and 39% for predicting no change", "least_change_taken_as_resolved": "26%"}, "mean bond length": {"bar": "missed, with an error in a change of 2.7% among films, against a bar of 2% and 22% for predicting no change", "least_change_taken_as_resolved": "4%"}, "mean coordination number": {"bar": "missed, with an error in a change of 13% (15% among films), against a bar of 10% and 69% for predicting no change", "least_change_taken_as_resolved": "17%"}}}, "atoms_in_the_cell": {"Ba": 4, "Ge": 9, "O": 64, "Si": 21}, "density_g_per_cm3": 3.06, "youngs_modulus_gpa": 59.132, "mean_coordination": 4.471, "mean_bond_length_angstrom": 1.911, "formation_energy_ev_per_atom": -2.69, "bulk_modulus_gpa": 37.609, "shear_modulus_gpa": 23.883, "failures": [], "structure_from_the_learned_potential": {"cubic_cell_side_angstrom": 11.571, "positions_angstrom": {"Ba": [[7.434, 8.424, 10.891], [10.697, 10.433, 0.99], [2.626, 3.318, 9.745], [4.249, 8.529, 8.063]], "Ge": [[7.693, 0.365, 0.67], [1.161, 2.281, 1.834], [10.911, 3.822, 0.545], [0.639, 9.681, 8.261], [5.843, 4.225, 7.112], [1.199, 7.597, 5.902], [2.449, 10.78, 1.356], [9.356, 9.099, 7.337], [6.822, 10.941, 8.15]], "O": [[0.938, 8.029, 4.246], [4.932, 4.268, 1.447], [3.476, 7.875, 10.867], [3.814, 5.245, 10.485], [10.641, 5.516, 0.291], [6.094, 11.246, 0.451], [6.013, 10.634, 3.431], [8.324, 10.4, 4.604], [8.423, 10.524, 7.579], [0.855, 3.116, 0.037], [5.32, 3.092, 8.324], [1.402, 2.052, 6.606], [4.409, 5.184, 6.948], [1.794, 9.255, 9.488], [10.709, 11.186, 3.913], [8.259, 11.408, 2.274], [5.667, 10.696, 6.799], [2.406, 4.26, 5.4], [10.311, 9.337, 5.895], [2.643, 3.216, 2.165], [1.24, 11.293, 5.38], [8.729, 11.176, 11.142], [9.473, 3.22, 11.315], [7.118, 1.259, 4.276], [6.994, 1.072, 8.461], [0.857, 7.238, 10.944], [7.433, 2.08, 0.945], [6.768, 6.794, 5.334], [0.126, 7.351, 1.848], [11.375, 4.08, 5.703], [1.591, 9.463, 0.494], [4.484, 1.648, 1.212], [11.433, 6.626, 6.444], [10.608, 9.05, 8.576], [7.124, 5.326, 7.518], [5.041, 1.411, 10.255], [8.341, 7.671, 7.326], [6.481, 6.042, 2.809], [3.958, 10.257, 4.943], [1.512, 8.94, 6.938], [7.412, 4.72, 0.696], [1.462, 0.725, 0.952], [1.34, 10.524, 2.815], [9.11, 5.551, 5.876], [3.529, 11.153, 11.491], [1.049, 1.521, 3.496], [2.774, 6.869, 6.044], [11.129, 3.114, 2.142], [6.164, 9.897, 9.297], [5.143, 8.187, 3.764], [5.011, 2.773, 3.49], [10.078, 8.689, 3.397], [5.544, 6.634, 0.489], [1.407, 4.336, 7.87], [10.747, 6.094, 3.968], [4.458, 5.73, 4.405], [3.799, 9.979, 2.259], [5.569, 7.122, 9.551], [0.697, 11.406, 7.959], [7.15, 3.114, 10.148], [9.954, 8.098, 0.025], [4.768, 1.239, 5.493], [3.157, 0.026, 7.088], [6.339, 3.364, 5.674]], "Si": [[3.464, 5.442, 5.654], [11.111, 7.054, 0.337], [9.858, 9.926, 4.451], [1.605, 0.471, 6.745], [1.962, 8.414, 10.898], [5.72, 6.705, 4.073], [1.233, 3.694, 6.458], [4.395, 11.364, 6.052], [6.076, 5.381, 1.374], [0.752, 0.008, 3.874], [7.412, 11.36, 3.657], [6.165, 2.144, 9.336], [7.892, 3.324, 0.005], [4.567, 6.595, 10.685], [10.675, 5.513, 5.492], [11.245, 7.509, 3.358], [4.784, 0.551, 0.069], [5.833, 2.164, 4.709], [7.849, 6.345, 6.479], [4.679, 9.736, 3.558], [4.224, 2.975, 2.094]]}}, "structure_relaxed_by_dft": {"cubic_cell_side_angstrom": 11.519, "positions_angstrom": {"Ba": [[7.276, 8.462, 10.995], [10.644, 10.403, 0.984], [2.588, 3.231, 9.669], [4.238, 8.361, 8.02]], "Ge": [[7.65, 0.398, 0.664], [1.137, 2.28, 1.81], [10.828, 3.815, 0.507], [0.683, 9.652, 8.235], [5.79, 4.261, 7.09], [1.181, 7.615, 5.822], [2.443, 10.708, 1.341], [9.345, 9.051, 7.343], [6.76, 10.842, 8.117]], "O": [[0.874, 8.06, 4.177], [4.992, 4.218, 1.576], [3.403, 7.709, 10.82], [3.876, 5.068, 10.515], [10.51, 5.498, 0.237], [6.057, 11.2, 0.443], [5.982, 10.656, 3.402], [8.279, 10.386, 4.611], [8.393, 10.459, 7.613], [0.828, 3.11, 0.006], [5.223, 3.101, 8.256], [1.496, 2.08, 6.663], [4.417, 5.312, 6.907], [1.85, 9.206, 9.442], [10.675, 11.109, 3.871], [8.234, 11.4, 2.269], [5.647, 10.494, 6.747], [2.487, 4.225, 5.343], [10.284, 9.309, 5.884], [2.61, 3.235, 2.127], [1.214, 11.293, 5.392], [8.692, 11.165, 11.078], [9.41, 3.174, 11.216], [7.111, 1.31, 4.282], [6.877, 1.054, 8.331], [0.758, 7.225, 10.832], [7.348, 2.109, 0.927], [6.784, 6.765, 5.34], [0.054, 7.323, 1.797], [11.398, 4.058, 5.674], [1.576, 9.378, 0.507], [4.418, 1.642, 1.166], [11.397, 6.615, 6.401], [10.61, 9.005, 8.569], [7.118, 5.289, 7.528], [4.981, 1.389, 10.167], [8.353, 7.612, 7.316], [6.576, 6.041, 2.805], [3.916, 10.239, 4.877], [1.536, 8.928, 6.886], [7.385, 4.731, 0.629], [1.427, 0.705, 0.941], [1.398, 10.485, 2.836], [9.097, 5.473, 5.873], [3.491, 11.075, 11.4], [1.031, 1.538, 3.478], [2.763, 6.888, 5.874], [11.047, 3.119, 2.114], [6.073, 9.845, 9.295], [5.208, 8.18, 3.751], [4.863, 2.603, 3.526], [9.944, 8.627, 3.387], [5.462, 6.6, 0.569], [1.514, 4.433, 7.804], [10.705, 6.046, 3.937], [4.508, 5.71, 4.34], [3.822, 9.892, 2.197], [5.555, 7.02, 9.566], [0.712, 11.387, 7.976], [7.092, 3.083, 10.044], [9.81, 8.093, 0.018], [4.838, 1.211, 5.631], [3.161, 11.487, 7.094], [6.254, 3.437, 5.617]], "Si": [[3.485, 5.463, 5.575], [10.972, 7.04, 0.29], [9.8, 9.879, 4.441], [1.63, 0.486, 6.759], [1.928, 8.338, 10.841], [5.774, 6.693, 4.053], [1.315, 3.713, 6.428], [4.395, 11.257, 6.051], [6.089, 5.358, 1.402], [0.761, 0.02, 3.869], [7.391, 11.359, 3.657], [6.087, 2.128, 9.235], [7.83, 3.319, 11.469], [4.541, 6.473, 10.683], [10.656, 5.474, 5.467], [11.139, 7.476, 3.312], [4.736, 0.537, 0.037], [5.792, 2.154, 4.737], [7.856, 6.292, 6.483], [4.681, 9.706, 3.522], [4.185, 2.936, 2.104]]}}, "run_times": ["melt and quench on the learned potential PET-MAD-S 1.6 (with VASP's single points, to correct its pressure), 6 runs (98 to 100 atoms): 7,401 to 8,889 s each on 4 vCPUs (AMD EPYC).", "r²SCAN+rVV10 relaxation in VASP, 6 runs (98 to 100 atoms): 765 to 2,996 s each on 16 vCPUs (AMD EPYC, Intel Xeon).", "r²SCAN response to a field in VASP, 4 runs (98 to 100 atoms): 780 to 1,973 s each on 16 vCPUs (AMD EPYC, Intel Xeon).", "r²SCAN response to a field in VASP (again, by damped steps, as the Born charges had missed their sum rule), 2 runs (98 to 100 atoms): 2,813 to 3,191 s each on 16 vCPUs (AMD EPYC).", "r²SCAN+rVV10 force constants in VASP, 4 runs (98 to 100 atoms): 912 to 1,842 s each on 16 vCPUs (AMD EPYC).", "r²SCAN+rVV10 elastic constants in VASP, 6 runs (98 to 100 atoms): 1,595 to 3,808 s each on 16 vCPUs (AMD EPYC, Intel Xeon).", "HSE06 levels in VASP, 4 runs (98 to 100 atoms): 205 to 401 s each on 16 vCPUs (AMD EPYC, Intel Xeon).", "r²SCAN optical spectrum in VASP, 4 runs (98 to 100 atoms): 918 to 1,090 s each on 16 vCPUs (AMD EPYC)."]}